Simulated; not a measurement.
{"film": "amorphous In–Zn oxide (In:Zn = 1:5)", "defect": "one F in place of an O", "series": "F atoms in place of O in amorphous In–Zn oxide (In:Zn = 1:5), from site to site", "method": "Plane-wave PAW DFT in our DFT code, at the one k-point (¼, ¼, ¼) and at the film's own fixed lattice. r²SCAN found the structures, with the middle of a smooth cutoff at 330 eV in the searches and then at 540 eV. HSE06, DD-PBE0 and HISS are single points at those structures, at 510 eV. DD-PBE0 has 1/ε∞ = 0.253 of exact exchange, by the film's calculated ε∞, and HISS is a double range-separated hybrid. An even number of electrons was relaxed without spin, and then tested for a lower magnetic state in r²SCAN, but not in the hybrids. \"HSE06, relaxed\" is no single point, but has each structure converged again in HSE06. At each charge DFT relaxed starting structures about the site. Where a first round of those gave a form of the wanted sort, with an even number of electrons, a learned potential proposed more. The lowest form of that sort was taken, which needn't be the lowest in the cell. Where hops were searched, it then settled, step by step, into any lower minimum that it reaches with its charge kept, either over less than 0.2 eV or, if that minimum is no hop away, by a way no higher than its lowest hop. The film wasn't annealed about it. At +1 it's the ion F⁻ at the chosen O's site, or within 2.5 Å of it. At −1, r²SCAN searched for a form that traps two further electrons on metals, of which one lies within 4.2 Å of that site or of the ion. Where there is none, or the level (+1/−1) lies over the conduction edge, it's a shallow donor as far as this search shows, and any such trap is at most metastable. Its starts had the ion at or beside its site, so that form and level are for an ion that has had no time to diffuse away. Parting into a neutral vacancy and a distant ion is often lower, and is estimated apart, where both were calculated. That adds the vacancy's formation energy to that of the added ion that is its cell's lowest in r²SCAN, with no interaction or barrier. Charge 0 wasn't searched, since all three traps of one electron that we tested gave it to the band in a larger cell. A formation energy has the Fermi level at the same method's conduction edge, counts F from ½F₂ and O from ½O₂ at rest, and has Kumagai and Oba's correction for a charge's images. A level (q/q′) is the Fermi level at which those charges' lowest forms tie. Unless they say otherwise, levels are counted from the same method's conduction edge in the perfect cell, with its atoms at rest, so a positive one is in the band. The valence edge is that cell's highest filled level, and a level under it means that the holes would rather be in the band. Two charges' forms may lie at different places, and what is calculated from both then includes the energy of that move. The edges are from a 2×2×2 mesh through Γ. Electrons that spread over more than a quarter of the atoms are the band's, and give no value. Atoms' charges and spins, lengths and harmonic wavenumbers are r²SCAN's, the last with all but the defect's own atoms held. A free energy adds the ideal gases, those atoms' modes and an O₂'s spin states, less the chosen O's three modes for each O of the film that those atoms include or replace, and no other change in the film's vibrations or edges. To see whether the glass itself had relaxed, each of r²SCAN's forms was undone and relaxed, which can miss a gain. A form one hop away wasn't, and may include one. It's the end of a hop that was recorded, and others may end lower. In, Ga and Zn count as bonded to O, F or N within 2.65, 2.35 and 2.5 Å, and to Cl within 0.35 more. Two anions are bonded within 2.1 Å, or 2.3 with Cl. A metal's count of O leaves out an added O₂. Its bond to O is broken or made if it passes that length by 0.15 Å on both sides. Coordinates are in Å from the middle of the defect's anions, or from the O that has most of a lone hole, as are a form's distances to the chosen site and to other forms. The film's change leaves out any atom that is added or taken out, with its bonds.", "film's_making": "The film is modelled by 6 cubic, periodic and stoichiometric cells of 150 atoms, with no surface and no hydrogen of their own. A learned potential cooled each from a melt, at 30 K/ps from 1,900 to 700 K, at no pressure. Most compositions were cooled more slowly, but those like this one then tend to crystallise. 2 more of this film's cells were dropped for beginning to crystallise. r²SCAN relaxed the cells to zero pressure, though a cube keeps a shear stress of about 1 GPa, and aged them: it put a vacancy (neutral, and +2) or a proton at each O, or a hydride beside each metal atom, relaxed, undid that and relaxed again, and kept any form that was over 0.04 eV lower with no O–O or metal–metal bond. A wider search can still find lower ones. A sputtered or ALD film isn't made so, and its structure may differ.", "known_errors": "At 30 sites of ten such defects in three compositions, r²SCAN's search was repeated with up to twice the starts and other random shakes. Of their 55 forms, 51 kept their energy within 0.05 eV. The other four differed by 0.3 to 0.5 eV (20 to 35% of r²SCAN's mean gap), two each way, so a search can miss a lower form. The two that fell were among the five traps beside F or Cl, so the level (+1/−1) may well be too high, there by 0.15 eV. In cells four times as large, relaxed again in r²SCAN at the lower cutoff and with no new search, 55 formation energies moved by 0.13 eV, and 39 levels by 0.12 (root mean squares; both about 9% of that gap). Those of charged added O, of two holes and of two trapped electrons moved by up to 0.5. At the same structures, 16 r²SCAN levels differed in VASP by 0.04 eV, and 47 formation energies by 0.08 (root mean squares; 3 and 6% of that gap). From each method's conduction edge, 27 two-electron levels of added O, and of N, F or Cl in an O's place, lay on average 0.60 eV higher in r²SCAN than in the RPA with G₀W₀'s edge, and 0.42 higher in HSE06 (20 and 14% of G₀W₀'s gap). DD-PBE0's and HISS's differed from the RPA's by 2 and 4% of it (root mean squares).", "lab_check": "No energy or level of this defect in an amorphous film was compared with a measurement, so those and their trends with composition are unchecked. In crystals, the enthalpies of making ZnF₂ and GaF₃ from their metals' oxides and F₂, with O₂ given off, were compared with measured ones, at 298 K and with r²SCAN's harmonic modes. HSE06's were 2.5% off (0.05 eV for each F; a root mean square), within our bar of 0.2 eV, r²SCAN's and DD-PBE0's 3%, and HISS's 6%. In crystalline In₂O₃ and ZnO, r²SCAN's search found no form that traps further electrons. That agrees with measured films of In₂O₃ and (Mg,Zn)O, in which F is a shallow donor, though most of their F gives no carrier. HSE06's gap of amorphous InGaZnO₄ is 21% under measured ones, and DD-PBE0's and HISS's are 8 to 9% over.", "cell": {"atoms": "In12 Zn60 O78", "side_Å": 12.24, "film's_density_g/cm³": 5.92}, "site": "cell 3, site 128 (In2Zn2), an O that was chosen at random, apart from its cell's others", "that_O_in_the_perfect_film": {"its_metals_(and_how_many_O_each_has)": "Zn at 1.98 Å (4 O), Zn at 2.01 Å (4 O), In at 2.16 Å (5 O), In at 2.23 Å (5 O)", "Bader_charge_e": -1.28, "electron's_potential_energy_over_the_mean_at_O_eV": -0.19, "atoms_within_3.5_Å_of_it_xyz": "O 0.00 0.00 0.00; Zn 0.26 -1.38 1.40; Zn 0.69 1.82 0.50; In -2.09 0.45 -0.29; In 1.75 -0.20 -1.36; O 2.22 1.74 -0.73; O -2.11 1.38 1.57; O 0.78 -1.79 -2.35; O -0.08 2.14 -2.19; O 1.07 1.58 2.40; O 2.79 -1.29 0.18; O -1.54 -1.74 2.13; O -2.16 -0.12 -2.32; O 0.46 -3.20 0.60; Zn -0.10 -3.15 -1.26"}, "cell's_gap_eV": {"r²SCAN": 0.87, "HSE06": 1.99, "DD-PBE0": 2.71, "HISS": 2.87, "HSE06, relaxed": 2.01}, "calculated_static_permittivity_in_the_correction": 12.1, "charges": [{"charge": "+1", "starting_structures": "25", "it_is": "a fluoride ion", "its_anions": [{"atom": "F", "its_metals_(and_how_many_O_each_has)": "Zn at 2.07 Å (3 O), In at 2.23 Å (4 O), Zn at 2.24 Å (4 O)", "Bader_charge_e": -0.8}], "from_the_chosen_site_Å": 0.24, "film's_change": {"furthest_move": "Zn by 0.98 Å", "move_over_0.5_Å": "5 Zn, 2 O and 1 In", "bonds_broken": "5 Zn–O", "bonds_made": "1 In–O and 5 Zn–O"}, "atoms_within_3.5_Å_xyz": "F 0.00 0.00 0.00; Zn 0.30 -1.38 1.52; In -2.11 0.66 -0.28; Zn 0.78 2.10 0.09; O 1.32 1.59 1.90; In 2.41 -0.18 -1.54; O -1.93 1.51 1.57; O 0.98 -1.56 -2.32; O -2.02 0.05 -2.28; O 0.03 2.34 -1.99; O -1.49 -1.58 2.18; O 2.44 1.80 -0.85; O 2.95 -1.06 0.30; O 0.60 -3.05 0.59; Zn 0.04 -2.95 -1.28; Zn 2.68 0.06 1.93; Zn -0.32 2.10 2.77", "its_own_atoms'_wavenumbers_cm⁻¹": [301, 239, 221], "formation_energy_eV": {"r²SCAN": -1.25, "HSE06": -1.07, "DD-PBE0": -0.75, "HISS": -0.75, "HSE06, relaxed": -1.05}, "of_which_the_images'_correction_in_r²SCAN_eV": 0.09, "to_add_for_a_free_energy_eV": {"against": "1 bar of F₂ and 0.2 bar of O₂"}}, {"charge": "−1", "starting_structures": "42, of which 32 shared their charge with a band, or had no bond to hold it", "it_is": "a fluoride ion, with two electrons trapped near it", "its_anions": [{"atom": "F", "its_metals_(and_how_many_O_each_has)": "Zn at 2.01 Å (3 O), Zn at 2.10 Å (3 O), In at 2.35 Å (5 O)", "Bader_charge_e": -0.82}], "trapped_electrons": {"of_the_highest_filled_level": "In with 3 O has 25% (and gains 0.70 e)"}, "from_the_chosen_site_Å": 0.36, "film's_change": {"furthest_move": "O by 1.00 Å", "move_over_0.5_Å": "2 O and 1 Zn", "bonds_broken": "1 In–O and 1 Zn–O", "bonds_made": "1 In–O and 1 Zn–O"}, "atoms_within_3.5_Å_xyz": "F 0.00 0.00 0.00; Zn -0.02 -1.38 1.46; Zn 0.39 2.03 0.37; In 1.78 -0.13 -1.52; In -2.51 0.80 -0.41; O 1.88 1.85 -0.84; O 2.56 -1.18 0.14; O 0.43 -1.54 -2.42; O 0.72 1.74 2.25; O 0.18 -3.08 0.51; O -1.85 -1.57 2.07; Zn -0.43 -2.92 -1.35; O -0.49 2.28 -2.29; O -2.46 1.58 1.56; O 1.28 -1.07 2.88", "its_own_atoms'_wavenumbers_cm⁻¹": [334, 237, 195], "trapped_electrons'_Kohn–Sham_level_from_the_conduction_edge_eV": {"r²SCAN": 0.46, "HSE06": 0.14, "DD-PBE0": -0.47, "HISS": -0.04, "HSE06, relaxed": -0.13}, "formation_energy_eV": {"r²SCAN": 0.92, "HSE06": 0.8, "DD-PBE0": 0.53, "HISS": 0.74, "HSE06, relaxed": 0.75}, "of_which_the_images'_correction_in_r²SCAN_eV": 0.08, "to_add_for_a_free_energy_eV": {"against": "1 bar of F₂ and 0.2 bar of O₂"}}], "between_the_charges'_forms_in_r²SCAN_Å": {"+1 and −1": 0.5}, "levels_from_the_conduction_edge_eV": {"(+1/−1)": {"r²SCAN": 1.08, "HSE06": 0.93, "DD-PBE0": 0.64, "HISS": 0.74, "HSE06, relaxed": 0.9}}, "stablest_of_these_charges_at_the_conduction_edge,_before_any_hop": {"r²SCAN": "+1", "HSE06": "+1", "DD-PBE0": "+1", "HISS": "+1", "HSE06, relaxed": "+1"}, "those_methods_agree_on_it": true, "formation_energy_of_this_site's_bare_vacancy,_before_any_settling_elsewhere,_by_charge_eV": {"+2": {"r²SCAN": 3.5, "HSE06": 3.72, "DD-PBE0": 4.37, "HISS": 4.73, "HSE06, relaxed": 3.74}, "0": {"r²SCAN": 3.91, "HSE06": 3.62, "DD-PBE0": 3.65, "HISS": 4.01, "HSE06, relaxed": 3.61}}, "energy_of_filling_it_from_½F₂,_with_electrons_at_the_conduction_edge_eV": {"from charge 0 to +1": {"r²SCAN": -5.16, "HSE06": -4.68, "DD-PBE0": -4.4, "HISS": -4.76, "HSE06, relaxed": -4.66}, "from charge +2 to +1": {"r²SCAN": -4.75, "HSE06": -4.79, "DD-PBE0": -5.12, "HISS": -5.48, "HSE06, relaxed": -4.79}}, "if_it_parts_into_that_vacancy_and_a_distant_ion": {"added_ions_compared_in_this_cell": 2, "formation_energy_of_the_lowest_at_−1_eV": {"r²SCAN": -3.28, "HSE06": -3.44, "DD-PBE0": -3.77, "HISS": -4.28, "HSE06, relaxed": -3.45}, "its_sum_with_the_neutral_vacancy's_eV": {"r²SCAN": 0.64, "HSE06": 0.18, "DD-PBE0": -0.13, "HISS": -0.26, "HSE06, relaxed": 0.16}, "that_sum_over_the_searched_form_at_−1_eV": {"r²SCAN": -0.28, "HSE06": -0.62, "DD-PBE0": -0.66, "HISS": -1.0, "HSE06, relaxed": -0.59}, "level_(+1/−1)_with_that_sum,_from_the_conduction_edge_eV": {"r²SCAN": 0.94, "HSE06": 0.62, "DD-PBE0": 0.31, "HISS": 0.24, "HSE06, relaxed": 0.61}, "note": "The bare vacancy is shallow in r²SCAN, so the band may take its electrons."}, "notes": ["At charge +1, this is the form into which it settled while its hops were searched, 0.02 eV under the first search's lowest in r²SCAN. ", "At charge −1, in r²SCAN, HSE06, HISS and relaxed HSE06, the highest filled level lies over the conduction edge or within 0.3 eV of it, so in a larger cell the band may take its electrons.", "In r²SCAN, HSE06, DD-PBE0, HISS and relaxed HSE06 it's a shallow donor here, unless the ion can leave its site behind, and this form at −1 is at most metastable."], "note_on_the_runs": "A run of rough relaxations has up to four, with the time of all and the steps of the longest.", "run_times": ["rough r²SCAN relaxations of a search, in our DFT code, 31 runs (150 atoms): 36 to 1,379 s each on 4 vCPUs (AMD EPYC, Intel Xeon).", "relaxations with a learned potential, and not DFT (150 atoms): 6 s on one shared H100.", "r²SCAN relaxation and single point, in our DFT code, 5 runs (150 atoms): 120 to 218 s each on 8 vCPUs (AMD EPYC, Intel Xeon).", "single points in HSE06, DD-PBE0, HISS, with the search for lower states, in our DFT code, 4 runs (150 atoms): 36 to 58 s each on one H100.", "HSE06 relaxation and single point, in our DFT code, 4 runs (150 atoms): 20 to 25 s each on one H100.", "r²SCAN force constants by finite differences, in our DFT code, 4 runs (150 atoms): 159 to 232 s each on 8 vCPUs (AMD EPYC, Intel Xeon).", "the molecule F₂ in each method, with its modes, in our DFT code (2 atoms): 143 s on 8 vCPUs (AMD EPYC).", "the molecule O₂ in each method, in our DFT code (2 atoms): 44 s on one H200.", "single points in r²SCAN, HSE06, DD-PBE0, HISS, with the search for lower states, in our DFT code (150 atoms): 119 s on one H100.", "single points in HSE06, with the search for lower states, in our DFT code (150 atoms): 34 s on one H100."]}